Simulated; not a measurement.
{"formula": "TaGe2", "space_group": "I4/mmm", "property": "Bader charges", "method": {"name": "r²SCAN, with Bader's analysis of the density", "program": "our DFT code", "known_error": "In our tests on over 100 crystals, our DFT code's and VASP's mean charges of an element differed by 0.01 e in the median, and by about 0.3 e at most, in perchlorates, where our DFT code's match a calculation with all the electrons."}, "notes": ["A Bader charge is not an oxidation state: in a salt it's usually smaller, and in an alloy it also counts how the atoms share the space.", "Our own script averages the atoms' charges, and gives any maximum of the density on a bond between two like atoms of a non-metal or metalloid to those atoms.", "Electrons between the atoms, as in an electride, count as an atom's unless the density has a maximum there.", "The values leave out spin–orbit coupling."], "caution": "The crystal's structure or ground state is in some doubt; see the notes after the results.", "values": {"mean_charges_e": {"Ta": 1.01, "Ge": -0.5}, "mean_basin_volumes_Å3": {"Ta": 14.9, "Ge": 16.7}}, "structure": {"cell": {"a": 3.378, "c": 8.457}, "sites": [["Ta", "2a", 0, 0, 0], ["Ge", "4e", 0, 0, 0.3362]], "relaxed_in": "r²SCAN", "starting_structure": "a calculated one from the Alexandria database"}, "ground_state": {"method": "r²SCAN", "program": "our DFT code", "energy_above_hull_meV_per_atom": 77, "magnetic_order": "none"}, "notes_on_the_results": {"notes": ["The remaining notes are on the crystal's structure and ground state.", "Another structure of this formula, a measured one (COD 1528656) in space group P6_222, lies 51 meV per atom below the crystal."]}, "run_times": {"this_property": ["Our DFT code, r²SCAN single point with Bader charges (3 atoms, 4,608 k-points): 16 s on 4 vCPUs (AMD EPYC)."]}}